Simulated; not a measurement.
{"formula": "Sr2BeGe2O7", "space_group": "P-42_1m", "property": "electric field gradients and quadrupole couplings", "method": {"name": "r²SCAN", "program": "dft", "known_error": "In our tests on 74 crystals, 83 quadrupole couplings of various elements lay typically 10% from the measured ones, and within 25% four times in five, though small ones can be far off."}, "notes": ["The gradients are for atoms at rest. Vzz is the tensor's principal value of largest size. A coupling is the size of eQVzz/h, for the isotope's tabulated quadrupole moment Q (Stone, IAEA, INDC(NDS)-0833, 2021). A site's number counts its element's sites in the structure's order.", "The remaining notes are on the crystal's structure and ground state.", "The gap in r²SCAN is typically 20 to 30% too narrow, by our tests."], "structure": {"cell": {"a": 7.732, "c": 5.377}, "sites": [["Sr", "4e", 0.1643, 0.6643, 0.4884], ["Be", "2a", 0, 0, 0], ["Ge", "4e", 0.3501, 0.8501, 0.0285], ["O", "2c", 0, 0.5, 0.8323], ["O", "4e", 0.3615, 0.8615, 0.7089], ["O", "8f", 0.0849, 0.157, 0.8261]], "relaxed_in": "r²SCAN", "starting_structure": "a guess, made by putting other elements into another crystal's structure, and relaxing or resizing it with learned potentials"}, "values": {"sites": {"Sr": {"Vzz_1e21_V_per_m2": -5.87, "asymmetry": 0.61, "isotope": "87Sr", "quadrupole_coupling_size_MHz": 43.3, "highest_NQR_line_MHz": 6.99}, "Be": {"Vzz_1e21_V_per_m2": 0.153, "asymmetry": 0.0, "isotope": "9Be", "quadrupole_coupling_size_MHz": 0.196, "highest_NQR_line_MHz": 0.098}, "Ge": {"Vzz_1e21_V_per_m2": 9.16, "asymmetry": 0.49, "isotope": "73Ge", "quadrupole_coupling_size_MHz": 43.4, "highest_NQR_line_MHz": 7.09}, "O1": {"Vzz_1e21_V_per_m2": 8.66, "asymmetry": 0.68, "Vzz_axis": "at right angles to c", "isotope": "17O", "quadrupole_coupling_size_MHz": 5.36, "highest_NQR_line_MHz": 1.5}, "O2": {"Vzz_1e21_V_per_m2": 10.3, "asymmetry": 0.06, "Vzz_axis": "towards a neighbouring Ge", "isotope": "17O", "quadrupole_coupling_size_MHz": 6.4, "highest_NQR_line_MHz": 1.92}, "O3": {"Vzz_1e21_V_per_m2": 9.15, "asymmetry": 0.29, "Vzz_axis": "towards a neighbouring Ge", "isotope": "17O", "quadrupole_coupling_size_MHz": 5.66, "highest_NQR_line_MHz": 1.67}}}, "ground_state": {"method": "r²SCAN", "program": "dft", "energy_above_hull_meV_per_atom": 0, "magnetic_order": "none"}, "notes_on_the_results": {"notes": ["By Löwdin's projections, O1's p orbital along the axis of Vzz holds 1.54 electrons, and the two across it 1.76 each on average; O2's p orbital along the axis of Vzz holds 1.52 electrons, and the two across it 1.76 each on average; O3's p orbital along the axis of Vzz holds 1.53 electrons, and the two across it 1.75 each on average. These counts move charge from anions to cations, so they compare only between sites with like neighbours, and to about 0.03 electron. In our tests such counts followed large changes of a gradient, but not always those of about 10%."]}, "run_times": {"this_property": ["r²SCAN single point with electric field gradients (24 atoms, 175 k-points): 17 s on 4 vCPUs (AMD EPYC).", "r²SCAN single point (24 atoms, 175 k-points): 28 s on 4 vCPUs (AMD EPYC).", "Together these used 3.0 vCPU-minutes."]}}